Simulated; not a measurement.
{"formula": "BaMg2Si2", "space_group": "I4/mmm", "property": "shifts of the vibrations at Γ with pressure", "method": {"name": "harmonic modes at Γ, from force constants by perturbation theory in r²SCAN, in cells with 2% less and more volume, with the shape and atoms relaxed", "program": "The DFT code, with our own scripts for the modes and their slopes", "known_error": "In our only test on a metal, Sb, the slope was nearly twice the measured one, while in 14 insulators without moments, half of 62 measured slopes, all under 10 cm⁻¹ per GPa, were met within 0.4."}, "notes": ["A Grüneisen parameter is −d ln ν/d ln V, and a slope is that times the frequency over the bulk modulus, both at zero pressure and 0 K.", "In our tests, two codes' Grüneisen parameters differed by up to 0.15 for lines above 170 cm⁻¹, and mostly by up to 0.4 for those from 90 to 150, and none under 90 was compared. For a line near 90 cm⁻¹ that pressure softens fast, they were −5.9 and −4.4.", "In our tests on 20 non-magnetic metals in r²SCAN, 1.5 times the k-points along each axis changed the highest line's Grüneisen parameter by 3% or less in 18, and by 10 and 14% in the other two.", "The k-points can move a metal's low modes far: in our tests a denser mesh raised one by half in one metal, and made a large imaginary one real in another."], "caution": "Some of these results are doubtful; see the notes after them.", "structure": {"cell": {"a": 4.652, "c": 11.024}, "sites": [["Ba", "2a", 0, 0, 0], ["Mg", "4d", 0, 0.5, 0.25], ["Si", "4e", 0, 0, 0.3878]], "relaxed_in": "r²SCAN", "starting_structure": "a measured one from the Crystallography Open Database"}, "values": {"highest_mode_slope_cm-1_per_GPa": 12.2, "highest_mode_gruneisen_parameter": 1.83, "least_gruneisen_parameter_of_modes_from_50_cm-1": 0.8, "modes": [{"frequency_cm-1": 115, "symmetry": "A2u", "allowed_in": "infrared", "gruneisen_parameter": 1.1, "slope_cm-1_per_GPa": 2.5, "kinetic_energy_and_motion": "Si 47%, Ba 41%"}, {"frequency_cm-1": 121, "symmetry": "Eu", "allowed_in": "infrared", "gruneisen_parameter": 1.9, "slope_cm-1_per_GPa": 4.4, "kinetic_energy_and_motion": "Ba 43%, Si 29%, Mg 28%"}, {"frequency_cm-1": 144, "symmetry": "Eg", "allowed_in": "Raman", "gruneisen_parameter": 0.8, "slope_cm-1_per_GPa": 2.2, "kinetic_energy_and_motion": "Si 76%, Mg 24%; turns Si₂ groups"}, {"frequency_cm-1": 219, "symmetry": "B1g", "allowed_in": "Raman", "gruneisen_parameter": 1.3, "slope_cm-1_per_GPa": 5.4, "kinetic_energy_and_motion": "Mg 100%"}, {"frequency_cm-1": 258, "symmetry": "Eu", "allowed_in": "infrared", "gruneisen_parameter": 1.66, "slope_cm-1_per_GPa": 8.1, "kinetic_energy_and_motion": "Mg 52%, Si 48%; stretches Mg–Si"}, {"frequency_cm-1": 279, "symmetry": "Eg", "allowed_in": "Raman", "gruneisen_parameter": 1.61, "slope_cm-1_per_GPa": 8.5, "kinetic_energy_and_motion": "Mg 76%, Si 24%; stretches Mg–Si"}, {"frequency_cm-1": 305, "symmetry": "A2u", "allowed_in": "infrared", "gruneisen_parameter": 1.03, "slope_cm-1_per_GPa": 5.9, "kinetic_energy_and_motion": "Mg 68%, Si 30%; stretches Mg–Si"}, {"frequency_cm-1": 353, "symmetry": "A1g", "allowed_in": "Raman", "gruneisen_parameter": 1.83, "slope_cm-1_per_GPa": 12.2, "kinetic_energy_and_motion": "Si 100%; stretches Si–Si"}], "bulk_modulus_GPa": 53, "percent_change_of_axes_for_1_percent_of_volume": {"a": 0.3, "c": 0.39}}, "ground_state": {"method": "r²SCAN", "program": "dft", "energy_above_hull_meV_per_atom": 0, "magnetic_order": "none"}, "notes_on_the_results": {"notes": ["If it's really a metal, free electrons largely hide the infrared lines.", "A separate calculation of its harmonic spectrum, by frozen waves, found no imaginary mode at its own wavevectors.", "The remaining notes are on the crystal's structure and ground state.", "Learned potentials relaxed some other structures of this formula and put them higher, and DFT didn't calculate them, so one may still be lower."]}, "run_times": {"this_property": ["r²SCAN relaxation in a fixed cell, 5 runs (5 atoms, 864 k-points): from 5 s to 8 s (both of those: 1 step) on 16 vCPUs (AMD EPYC), summing to 34 s.", "r²SCAN DFPT Γ-point phonons with their ground state, 3 runs (5 atoms, 864 k-points): 67 to 71 s each on 16 vCPUs (AMD EPYC), summing to 3.4 min.", "Together these used 64 vCPU-minutes."]}}